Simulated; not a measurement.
{"formula": "Sr4GeI4", "space_group": "C2/m", "property": "refractive index and optical absorption", "method": {"name": "r²SCAN+rVV10 by independent particles, moved to HSE06's gap, without excitons, local fields, phonons or spin–orbit coupling", "program": "dft", "known_error": "In our tests on 54 crystals with direct gaps over 1.2 eV, it missed the refractive index measured below the gap by 3% on average, while Abbe numbers were about a quarter too high, and absorption near the edge was often only half the measured."}, "notes": ["If p, d or f levels of I form a band edge, spin–orbit coupling mixes them, which can brighten a weak or forbidden transition, though not one that parity forbids, and can shrink the spread between polarisations.", "Coordinates of k are in the reciprocal axes of the conventional cell."], "caution": "The crystal's structure or ground state is in some doubt; see the notes after the results.", "structure": {"cell": {"a": 15.651, "b": 4.681, "c": 11.345, "beta": 119.62}, "sites": [["Sr", "4i", 0.1813, 0, 0.277], ["Sr", "4i", 0.417, 0, 0.0911], ["Ge", "2a", 0, 0, 0], ["I", "4i", 0.1928, 0, 0.7943], ["I", "4i", 0.3918, 0, 0.5812]], "relaxed_in": "r²SCAN+rVV10", "starting_structure": "a calculated one from the Alexandria database"}, "values": {"refractive_index_at_long_wavelengths": 2.4, "electronic_permittivity": 5.78, "refractive_index_at_589_nm": 2.75, "refractive_index_at_589_nm_by_polarisation": {"along b": 2.54, "at 7° from c": 2.79, "nearly perpendicular to the bc plane": 2.95}, "birefringence_at_long_wavelengths": 0.111, "birefringence_at_589_nm": 0.409, "abbe_number": null, "onset_of_direct_absorption_at_1_per_μm_eV": 1.05, "onset_above_band_gap_eV": 0.11, "onset_of_direct_absorption_at_10_per_μm_eV": 1.97, "direct_absorption_at_589_nm_per_μm": 14, "efficiency_of_an_ideal_solar_cell_0.5_μm_thick_by_direct_absorption_percent": 26.2}, "ground_state": {"method": "r²SCAN+rVV10", "program": "dft", "energy_above_hull_meV_per_atom": 0, "magnetic_order": "none"}, "notes_on_the_results": {"notes": ["Every transition is moved up by 0.31 eV, which makes the least direct gap 1.01 eV, as in HSE06. The band gap in HSE06 is 0.94 eV, and without phonons nothing is absorbed between the two.", "The transition across r²SCAN+rVV10's least direct gap, at the zone-boundary point k = (1, 0, 0), is weak: its Kane energy 2|p|²/m is 0.33 eV, as a mean over polarisations. The first transition at that point whose mean Kane energy is 1 eV or more lies 1.98 eV higher.", "Some polarisation reaches 1 per μm at 1.02 eV, and at 1.66 eV all of them do, a spread of 0.64 eV. The first polarisation lies along b and the last at 24° from a, 90° apart.", "Up to 8 eV, the mean ε₂, smoothed by 0.1 eV, has peaks of 4.6 at 2.3 eV and 6.1 at 7.4 eV.", "Light of 589 nm lies above the direct gap, so the index there is the real part of a complex one, which we haven't tested and which can change fast with the wavelength. The mean index doesn't rise from 656 nm to 486, where it is 2.80 and 2.33, so it has no Abbe number.", "Sunlight (AM1.5G) offers 51.2 mA/cm² above the band gap of 0.94 eV, of which a film 500 nm thick on a mirror, with no reflection at its front, absorbs 43.5 by direct transitions. With only the radiative loss of a perfect absorber with that gap, a film's efficiency would be 26.2%.", "The onsets share the error of HSE06's gap. In our tests on 27 semiconductors to which it gave under 1 eV, HSE06 missed the measured gap by 0.2 eV on average.", "The remaining notes are on the crystal's structure and ground state.", "At its size, the gap in r²SCAN+rVV10 is typically 20 to 40% too narrow, by our tests, and can be under half the real one."]}, "run_times": {"this_property": ["HSE06 single point with band energies (9 atoms, 54 k-points, bands at 5 k-points): 27 s on 32 vCPUs (Intel Xeon).", "r²SCAN+rVV10 single point with independent-particle optics (9 atoms, 108 k-points, 142 bands, k·p interpolation between the k-points): 3.7 min on 4 vCPUs (Intel Xeon).", "r²SCAN+rVV10 single point with independent-particle optics (9 atoms, 108 k-points, 1 k-point for the optics, 37 empty bands): 1.9 min on 4 vCPUs (Intel Xeon).", "Together these used 37 vCPU-minutes."]}}